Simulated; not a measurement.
{"formula": "CaYbAt4", "space_group": "P2/m", "property": "orbital make-up of the electronic states", "method": {"name": "r²SCAN+rVV10, with Löwdin's projections of the states", "program": "our DFT code", "known_error": "In our tests on 61 crystals, our DFT code and VASP agreed within 0.05 eV on a centre and 1 point on a share nine times in ten, but another choice of orbitals often changes a share by 10 to 60% of itself, and typically moves a centre by 0.1 eV, or by 0.3 for an early metal's d and 0.7 for a metal's p."}, "notes": ["Our DFT code projects the states on free atoms' orbitals, made orthogonal by Löwdin's method, and our own script averages over energy, so counts and shares are approximate.", "A shell's centre is the mean energy of the middle 80% of its filled states, over all its element's atoms, and its marks are the means around their 10% and 90% points. Its count includes its share of the bonds, so a formally empty shell has one too.", "Energies are from the valence-band top, and states are counted down to −12 eV, or −17 for Yb 5d and At 6p. A shell may have gaps between its marks, so its centre is a mean and needn't be a level. Weight in a distant band can pull a mark far out, and the centre too.", "The shares of the highest filled and the lowest empty state are means over any states that are degenerate with them. Those within 0.3 eV can differ, since a flatter band nearby can outweigh that state.", "The rest of the states lies in shells that aren't named, such as most elements' outer s, or in no orbital, as between the atoms. At the lowest empty state it is so large that the named shells are a poor description. Most metals' empty p shells aren't projected on, so their neighbours' counts and shares take in part of that weight.", "The empty d shell of Ca is projected on for the shares, and not for the counts.", "The d shells of Ca and Yb are wide enough to take in part of the neighbours' states, so their weight in the filled states can be too high.", "These states are calculated without spin–orbit coupling, which would split At 6p and Yb 4f, and could mix or swap the make-up of the band edges.", "The remaining notes are on the crystal's structure and ground state.", "Nearly all the compounds of At from which the hull is built are copies of like elements' compounds, so a missing competing phase is likelier than usual.", "r²SCAN binds trivalent Yb too weakly, by about 0.6 eV for each Yb atom beyond its usual error, and divalent YbCl₂ by 0.4, in our tests against measurement. It also puts Yb's filled 4f levels too high, which narrows the gap of a compound of divalent Yb or closes it. Spin–orbit coupling, left out unless a result names it, is strong in At. In our r²SCAN tests it raised four astatides' formation energies by 0.2 eV per At atom, lowered KAtF₄'s by as much, and narrowed the astatides' gaps by up to 0.9 eV.", "The ground state's two gaps alone don't show whether spin–orbit coupling has inverted the bands.", "With spin–orbit coupling a gap in r²SCAN+rVV10 is usually too narrow, unless the bands are inverted, so it needn't be nearer the real one than the gap without."], "caution": "The crystal's structure or ground state is in some doubt; see the notes after the results.", "values": {"filled_shells": {"Yb 5d": {"electrons_per_atom": 1.5, "centre_eV": -6.42, "lower_mark_eV": -16.4, "upper_mark_eV": -3.5}, "Yb 4f": {"electrons_per_atom": 14.0, "centre_eV": -0.07, "lower_mark_eV": -0.1, "upper_mark_eV": 0.0}, "At 6p": {"electrons_per_atom": 5.4, "centre_eV": -4.04, "lower_mark_eV": -5.2, "upper_mark_eV": -3.2}}, "shares_within_0.3_eV_of_the_valence_band_top_percent": {"Yb 4f": 99}, "shares_within_0.3_eV_of_the_conduction_band_bottom_percent": {"Ca 3d": 45, "Yb 5d": 36, "At 6p": 5, "the rest": 14}, "shares_of_the_highest_filled_state_percent": {"Yb 4f": 98, "At 6p": 2}, "shares_of_the_lowest_empty_state_percent": {"Yb 5d": 13, "Ca 3d": 8, "At 6p": 5, "the rest": 74}}, "structure": {"cell": {"a": 7.216, "b": 4.52, "c": 7.83, "beta": 90.01}, "sites": [["Ca", "1a", 0, 0, 0], ["Yb", "1f", 0, 0.5, 0.5], ["At", "2m", 0.2602, 0, 0.3346], ["At", "2n", 0.2607, 0.5, 0.8321]], "relaxed_in": "r²SCAN+rVV10", "starting_structure": "a guess, made by putting other elements into another crystal's structure, with its cell estimated from like compounds, by learned potentials and a fit to DFT's volumes"}, "ground_state": {"method": "r²SCAN+rVV10", "program": "our DFT code", "energy_above_hull_meV_per_atom": 0, "magnetic_order": "none"}, "notes_on_the_results": {"notes": ["The remaining notes are on the crystal's structure and ground state.", "One compound that might be among its lowest competing phases, Yb₆At₁₃ (structure by analogy, space group P-1, with 38 atoms in its primitive cell), went uncalculated, so the energy above the hull may be too low.", "At its size, the gap in r²SCAN+rVV10 is typically 20 to 40% too narrow, by our tests, and can be under half the real one."]}, "run_times": {"this_property": ["Our DFT code, r²SCAN+rVV10 single point with density of states, 2 runs (6 atoms, 112 k-points, 672-point k-mesh for the density of states): 44 to 55 s each on 16 vCPUs (Intel Xeon).", "Of these, the runs added for the analysis of the shells (methods run: r²SCAN+rVV10) used 15 vCPU-minutes.", "Of these, the runs added for the analysis of the band edges (methods run: r²SCAN+rVV10) used 12 vCPU-minutes.", "A calculation may also rest on runs that weren't added for it."]}}